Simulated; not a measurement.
{"formula": "NaTlAc2Te4", "space_group": "P2/m", "property": "lattice thermal conductivity", "of": {"temperature_K": 300}, "method": {"name": "the phonons' Boltzmann equation with three-phonon, four-phonon and isotope scattering, and wave-like tunnelling between branches, on forces from r²SCAN+rVV10", "program": "The DFT code, phono3py 4.13 and FourPhonon 1.3, with our own scripts for the force constants", "known_error": "In our test of r²SCAN near 300 K on 7 crystals with such strongly damped phonons, it was typically a factor of 1.4 from the measured value, and mostly too low."}, "notes": ["The crystal is taken as perfectly ordered, and any mixing of its elements on one kind of site, as in a solid solution, would usually lower the conductivity, and greatly if their masses differ widely.", "The conductivity is a mean over directions, for the perfect lattice as it is at 0 K, whether or not that survives to this temperature.", "The force constants were fitted to the forces in 178 randomly displaced supercells, with Born charges found by perturbation theory with r²SCAN.", "The strongest bonds set the cubic forces' share, which says little of a loosely held atom.", "The carriers' medians are weighted by the heat that each mode carries, and that of the free path needn't be the product of the other two. These medians follow whichever modes still carry the heat, so more scattering can raise them.", "Branches are counted from the lowest at each wavevector.", "The phonons' mesh has 1,377 wavevectors, and a listed mode's share of the heat is that of all its equivalent wavevectors together. The modes nearest Γ also stand for the longer waves that the mesh misses, so their shares, and those of the lowest frequencies, depend on the mesh.", "Tunnelling between branches is in the conductivity, and is left out of the shares of the heat and of the medians.", "An element's sites are numbered in the order in which the structure lists them.", "Ac is taken as one isotope, and the defects that radioactive decay leaves in a real crystal, which lower its conductivity, are left out.", "Wavevectors q are in the reciprocal axes of the conventional cell.", "The vibrations are calculated without spin–orbit coupling, which can shift them with such heavy atoms.", "The remaining notes are on the crystal's structure and ground state.", "The gap in r²SCAN+rVV10 is typically 20 to 30% too narrow, by our tests."], "caution": "Some of these results are doubtful; see the notes after them.", "values": {"conductivity_W_per_m_K": 0.94, "conductivity_by_axis_W_per_m_K": {"a": 0.97, "b": 1.2, "c": 0.72}, "principal_conductivities_W_per_m_K": [0.68, 0.97, 1.2], "isotopically_pure_conductivity_W_per_m_K": 0.95, "conductivity_in_100_nm_grains_W_per_m_K": 0.75, "conductivity_by_axis_within_one_100_nm_grain_W_per_m_K": {"a": 0.75, "b": 0.94, "c": 0.57}, "frequency_below_which_heat_is_carried_in_100_nm_grains_cm-1": {"50%": 31, "90%": 63}, "percent_of_heat_by_the_lowest_three_branches_in_100_nm_grains": 69, "lattice_thermal_diffusivity_mm2_per_s": 0.88, "isochoric_heat_capacity_MJ_per_m3_K": 1.07, "heat_carriers": {"median_free_path_nm": 15, "median_speed_km_per_s": 1.2, "median_lifetime_ps": 12, "percent_of_heat_capacity_that_carries_half_the_heat": 2.2}, "frequency_below_which_heat_is_carried_cm-1": {"50%": 27, "90%": 56}, "percent_of_heat_by_frequency_cm-1": {"0 to 10": 11, "10 to 20": 21, "20 to 30": 24, "30 to 40": 22, "40 to 50": 9, "50 to 60": 4, "60 to 70": 2, "70 to 80": 0, "80 to 90": 1, "90 to 100": 1, "over 100": 4}, "percent_of_heat_by_branch": {"1": 28, "2": 25, "3": 21, "4": 7, "5": 4, "6": 2, "7 to 24": 13}, "modes_that_carry_the_most_heat": [{"branch": 2, "at": "q = (1/9, 0, −1/9)", "equivalent_wavevectors": 2, "frequency_cm-1": 7, "speed_km_per_s": 1.3, "lifetime_ps": 360, "percent_of_heat": 2.8}, {"branch": 1, "at": "q = (0, 1/17, 1/9)", "equivalent_wavevectors": 4, "frequency_cm-1": 8, "speed_km_per_s": 1.3, "lifetime_ps": 220, "percent_of_heat": 2.8}, {"branch": 3, "at": "q = (1/9, 0, 0)", "equivalent_wavevectors": 2, "frequency_cm-1": 13, "speed_km_per_s": 2.8, "lifetime_ps": 58, "percent_of_heat": 1.9}, {"branch": 1, "at": "q = (0, 1/17, 0)", "equivalent_wavevectors": 2, "frequency_cm-1": 5, "speed_km_per_s": 1.3, "lifetime_ps": 260, "percent_of_heat": 1.7}, {"branch": 1, "at": "q = (1/9, 1/17, 0)", "equivalent_wavevectors": 4, "frequency_cm-1": 8, "speed_km_per_s": 1.3, "lifetime_ps": 100, "percent_of_heat": 1.3}, {"branch": 3, "at": "q = (0, 1/17, 0)", "equivalent_wavevectors": 2, "frequency_cm-1": 12, "speed_km_per_s": 2.9, "lifetime_ps": 34, "percent_of_heat": 1.1}, {"branch": 3, "at": "q = (0, 0, 1/9)", "equivalent_wavevectors": 2, "frequency_cm-1": 11, "speed_km_per_s": 2.3, "lifetime_ps": 44, "percent_of_heat": 1.0}, {"branch": 3, "at": "q = (1/9, 2/17, −1/9)", "equivalent_wavevectors": 4, "frequency_cm-1": 26, "speed_km_per_s": 2.6, "lifetime_ps": 26, "percent_of_heat": 1.0}], "heat_capacity_weighted_anharmonic_linewidth_percent_of_frequency": 4.4, "that_linewidth_without_four_phonon_scattering_percent": 2.2, "cubic_forces_at_classical_thermal_displacements_percent_of_harmonic": 22, "four_phonon_percent_of_heat_carrying_phonons_scattering": 14, "tunnelling_percent_of_conductivity": 10}, "structure": {"cell": {"a": 8.284, "b": 4.775, "c": 8.227, "beta": 109.61}, "sites": [["Na", "1a", 0, 0, 0], ["Tl", "1e", 0.5, 0.5, 0], ["Ac", "1f", 0, 0.5, 0.5], ["Ac", "1g", 0.5, 0, 0.5], ["Te", "2m", 0.2438, 0, 0.7395], ["Te", "2n", 0.2492, 0.5, 0.257]], "relaxed_in": "r²SCAN+rVV10", "starting_structure": "a calculated one from the Alexandria database"}, "ground_state": {"method": "r²SCAN+rVV10", "program": "dft", "energy_above_hull_meV_per_atom": 21, "magnetic_order": "none"}, "notes_on_the_results": {"notes": ["The direction of the lowest principal value lies 2° from the normal to a and b.", "The conductivity would be 18% higher without four-phonon scattering, and unchanged in the relaxation-time approximation.", "Our own correction for the longest sound waves, which phono3py's mesh samples poorly, gives 7% of the conductivity.", "The grains' walls are taken to scatter every phonon. The conductivity in grains includes 0.09 W/(m K) of tunnelling, which was calculated again with the walls' scattering added to the modes' widths. The values by axis within one grain include tunnelling.", "Tunnelling isn't calculated again for the mean values without four-phonon scattering and with one isotope of each element, but is held at 0.09 W/(m K).", "By the fitted force constants, the lowest optical mode at Γ is 31 cm⁻¹, with 45% of its kinetic energy on Ac (28% on Ac2 and 17% on Ac1), 37% on Te (26% on Te2 and 12% on Te1) and 16% on Tl; and the lowest mode of the waves that double the cell, at q = (1/2, 0, 1/2), is 20 cm⁻¹, with 38% of its kinetic energy on Tl, 32% on Te (26% on Te1) and 31% on Ac (31% on Ac1). Under 40 cm⁻¹ the fit can be off by tens of cm⁻¹, and can hide a weak instability. A mode can be low because its atoms are heavy, so these shares needn't show which atom is held most loosely.", "At 300 K its phonons are strongly damped. Heat then also shifts their frequencies, which is left out, and can change the value by a third or more.", "A separate calculation of its harmonic spectrum, by frozen waves, found no imaginary mode at its own wavevectors."]}, "run_times": {"this_property": ["Drawing of randomly displaced supercells: 1 s on 4 vCPUs (Intel Xeon).", "r²SCAN+rVV10 single point, 136 runs: from 27 s (32 atoms, 4 k-points) to 2.8 min (40 atoms, 8 k-points) on 16 vCPUs, summing to 3.1 h.", "r²SCAN+rVV10 single point, 46 runs (24 atoms): from 2.1 min to 5.2 min (both of those: 2×2×2 k-mesh) on 4 vCPUs (Intel Xeon), summing to 2.6 h.", "r²SCAN DFPT permittivity and Born charges with their ground state (8 atoms, 54 k-points, 432-point k-mesh for the field's response in a reduced basis): 8.3 min on 16 vCPUs (Intel Xeon).", "phono3py and FourPhonon, phonon Boltzmann transport with three-phonon scattering and randomly sampled four-phonon processes, after a fit of force constants to given forces (8 atoms, 1,377 three-phonon q-points): 5.3 min on 16 vCPUs (AMD EPYC).", "Together these used 64 vCPU-hours."]}}